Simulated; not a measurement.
{"formula": "GdNiC2", "space_group": "Amm2", "property": "relaxed structure and formation energy", "method": {"name": "r²SCAN", "program": "dft", "known_error": "On alloys and other crystals with few anions or none in our tests, it missed measured formation enthalpies by 0.05 eV per atom and volumes by 1.5% on average. Its competing phases and elements may have used one too. Put on one zero, their energies agreed within 0.13 meV per atom in nine of ten, but about one magnetic run in fifty ended in another state."}, "notes": ["A learned potential took the relaxation's first steps, and DFT finished it. No distortion of lower symmetry was looked for, except any that an order of spins or orbitals brings, so the crystal may be unstable against one.", "The hull is built from a list of measured and predicted phases of these elements, in the same method. Most of those were relaxed by a learned potential and then loosely by DFT, which in a few left the potential's cell as it was.", "In our tests the cohesive energies of 22 transition metals missed by 0.4 eV per atom on average, and a compound carries its elements' errors in proportion.", "Our list of phases has no other structure of this formula, so none was compared.", "r²SCAN can choose the wrong magnetic order in a metal."], "caution": "Some of these results are doubtful; see the notes after them.", "values": {"formation_energy_eV_per_atom": -0.386, "energy_above_hull_meV_per_atom": 0, "cohesive_energy_eV_per_atom": 6.36, "band_gap_eV": 0.0, "states_at_fermi_level_per_eV_per_atom": 0.25, "unenhanced_sommerfeld_coefficient_mJ_per_K2_per_mol_of_atoms": 0.59, "density_g_per_cm3": 8.01, "volume_Å3_per_atom": 12.44, "magnetic_order": "antiferromagnetic", "kind_of_order_is_decided_in_this_method": true, "net_moment_μB_per_formula_unit": 0.0, "dimensions_of_bonding": 3, "is_polar": true, "nearest_neighbours_Å": {"C–C": 1.36, "Ni–C": 1.94, "Gd–C": 2.67}, "neighbours": {"Gd": "8 C (4 at 2.67 and 4 at 2.70 Å) and 6 Ni at 2.98 Å", "Ni": "4 C (2 at 1.94 and 2 at 1.98 Å) and 6 Gd at 2.98 Å", "C": "1 C at 1.36 Å, 2 Ni at 1.94 and 1.98 Å and 4 Gd (2 at 2.67 and 2 at 2.70 Å)"}, "shortest_distances_of_other_pairs_Å": {"Gd–Gd": 3.69, "Ni–Ni": 3.69}, "lowest_mixture_of_other_formulas": [{"formula": "Gd2Ni5C3", "space_group": "P4/mbm", "share_of_atoms": 0.5, "formation_energy_eV_per_atom": -0.336, "structure_is_by_analogy": true}, {"formula": "GdC2", "space_group": "Immm", "share_of_atoms": 0.45, "formation_energy_eV_per_atom": -0.339, "structure_is_from": "our own calculations"}, {"formula": "C", "share_of_atoms": 0.05}], "energy_above_that_mixture_meV_per_atom": -65}, "structure": {"cell": {"a": 3.686, "b": 4.493, "c": 6.009}, "sites": [["Gd", "2a", 0, 0, 0], ["Ni", "2b", 0.5, 0, 0.3898], ["C", "4e", 0.5, 0.1519, 0.6993]], "relaxed_in": "r²SCAN", "before_relaxation": {"source": "a calculated one from the Materials Project", "space_group": "Amm2", "cell": {"a": 3.677, "b": 4.497, "c": 6.017}, "sites": [["Gd", "2a", 0, 0, 0], ["Ni", "2b", 0.5, 0, 0.3892], ["C", "4e", 0.5, 0.1521, 0.6986]]}}, "measured": ["The measured magnetic order of its Gd atoms is antiferromagnetic, at low temperature (quoted by Kolincio et al., arXiv:1611.02892, 2016).", "The measured Néel temperature of its Gd atoms is about 20 K, by electrical resistivity, on a polycrystal (Kolincio et al., arXiv:1611.02892, 2016).", "A real order can be non-collinear, or repeat over a longer distance than any of the few arrangements that are calculated."], "notes_on_the_results": {"notes": ["The states at the Fermi level are averaged over about 0.1 eV. Its bands overlap so little that this average may be what gives it most of them, so they and the Sommerfeld coefficient are only rough.", "The formation energy is relative to ferromagnetic hcp Gd, ferromagnetic fcc Ni and graphite.", "The relaxed crystal is itself among the listed phases, one from the Materials Project, and the Materials Project or the COD lists a sample in its space group.", "It has no gap, as the valence and conduction bands overlap, by at least 0.19 eV."]}, "run_times": {"relaxation_and_ground_state": ["r²SCAN single point, 7 runs (spin-polarised): from 6 s (4 atoms, 180 k-points) to 22 s (8 atoms, 486 k-points, light settings) on 4 vCPUs (AMD EPYC), summing to 1.8 min.", "r²SCAN single point, 7 runs (spin-polarised): from 10 s (8 atoms, 512 k-points, light settings) to 97 s (16 atoms, 1,152 k-points) on 16 vCPUs (AMD EPYC), summing to 3.4 min.", "r²SCAN relaxation (4 atoms, 672 k-points, spin-polarised, 5 steps): 18 s on 4 vCPUs (AMD EPYC).", "r²SCAN relaxation, 4 runs (spin-polarised, 5 steps): from 24 s (4 atoms, 4,608 k-points) to 1.9 min (16 atoms, 1,152 k-points) on 16 vCPUs (AMD EPYC), summing to 3.5 min.", "r²SCAN single point with band energies, 4 runs (16 atoms, 1,152 k-points, spin-polarised): from 86 s (bands at 35 k-points) to 2.4 min (bands at 625 k-points) on 16 vCPUs (AMD EPYC), summing to 7.3 min.", "Together these used 3.9 vCPU-hours."]}}